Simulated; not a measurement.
{"film": "amorphous In–Ga–Zn oxide (In:Ga:Zn = 1:1:2)", "defect": "an oxygen vacancy", "method": "Plane-wave PAW DFT in VASP 6.6.1, with the potentials In_d, Ga_d_GW, Zn, O and H, at 450 eV, in a periodic amorphous cell of about 72 metal atoms, made self-consistent at the one k-point (¼, ¼, ¼). Each run begins with a rough one in PBEsol, which in a charged cell gives a BRMIX warning, as it starts from neutral atoms. Every run is a single point at a structure that r²SCAN relaxed in our DFT code, in a cell that a learned potential had quenched. A defect's structure is a minimum from a search about one site. It needn't be the lowest there, nor its charge the stable one. The cell has one defect for about 100 O, and a uniform background cancels any charge. Its O are matched to the perfect film's by the least movement, which also names any vacant site, and a distance from the defect is from the nearest of that site and its H. r²SCAN and LAK are meta-GGAs, and HSE06 is a screened hybrid. A quadrupole coupling, as NMR sees it, is C_Q = eQV_zz/h, where V_zz is the largest principal value in size of the electric field gradient at the nucleus, with the atoms at rest and no spin. η is that tensor's asymmetry, from 0 to 1, and near 1 the sign of C_Q means little. Q is 2.85783 for ²H, −25.58 for ¹⁷O, 772 for ¹¹⁵In, 107 for ⁷¹Ga and 122 for ⁶⁷Zn, in mb (Pyykkö, Mol. Phys. 116, 1328, 2018), the last good to 8%. The cores are frozen, so their polarisation is left out. The atoms described are any H, any hydroxyl's O, the nearest metal to any H on metal and, where electrons are trapped, the nearby metal or pair of metals whose spheres gain most s electrons in r²SCAN. Beside an H, those must also match the metals that hold the electrons in our DFT code. If that leaves no O or no metal, the most changed one is added, which is that within 4 Å whose 1s level the defect moves most, up or down. In, Ga and Zn count as bonded to O within 2.65, 2.35 and 2.5 Å, and to H within 2.45, 2.2 and 2.25, and H to O within 1.3.", "film's_making": "The film is modelled by 8 cubic, periodic and stoichiometric cells of 162 atoms, with no surface and no hydrogen of their own. A learned potential cooled each from a melt, at 30 K/ps from 1,900 to 700 K, at no pressure. Most compositions were cooled more slowly, but those like this one then tend to crystallise. r²SCAN relaxed the cells to zero pressure, though a cube keeps a shear stress of about 1 GPa, and aged them: it put a vacancy (neutral, and +2) or a proton at each O, or a hydride beside each metal atom, relaxed, undid that and relaxed again, and kept any form that was over 0.04 eV lower with no O–O or metal–metal bond. A wider search can still find lower ones. A sputtered or ALD film isn't made so, and its structure may differ.", "known_errors": "Against PySCF's r²SCAN with all electrons in 11 small molecules, the gradients at In, Ga and Zn were on average 10 to 12% too small with the usual potentials, and 2 to 4% with semicore ones, which free the next s and p shells. With either they were about 4% too small at O, and 3% too large at H. In four cells of amorphous InGaZnO₄, semicore potentials raised In's by 10%, Ga's by 9% and Zn's by 4%. No value here is corrected for that. In five defects' cells with the usual potentials, a cutoff of 600 eV or four k-points moved an element's in r²SCAN by under 1% on average. No larger cell was tried, and no second code has repeated a film.", "lab_check": "Against seven measured couplings of Zn, Ga and O in crystalline oxides and hydroxides, r²SCAN's median miss was 20%, which misses our bar of 15%, LAK's 20% and HSE06's 18%. r²SCAN's were 20 to 26% too small at three Ga, 43% at the one Zn, and up to 17% too large at three O. With semicore potentials, which we tried afterwards, its median miss was 18%. We found none at In or H, or in a film.", "series": "Quadrupole couplings: oxygen vacancies in amorphous In–Ga–Zn oxide (In:Ga:Zn = 1:1:2)", "cell": {"name": "cell 7, site 108", "atoms_with_no_defect": "In18 Ga18 Zn36 O90", "side_Å": 12.91, "film's_density_g/cm³": 5.67}, "charge": "+2", "metals_about_the_vacant_site_in_the_perfect_film": "GaZn2", "atoms_within_4_Å_of_the_defect_or_described_below,_by_their_numbers_in_this_cell,_xyz_in_Å": "the vacant site: 0.00 0.00 0.00; Zn 52: -0.04 2.37 -0.21; Zn 58: -1.64 0.77 1.79; O 120: -1.30 2.10 -1.55; O 85: -0.64 2.44 1.56; O 153: -0.95 -2.55 -1.16; O 101: 1.40 -1.43 2.19; Ga 35: -0.09 -1.70 -2.52; Zn 67: -2.24 -2.18 0.30; Ga 18: -2.10 0.71 -2.42; O 106: -3.11 -0.30 -1.26; O 90: -0.76 -0.22 -3.32; O 86: 1.63 2.92 -0.82; O 110: -3.03 -0.84 1.45; Ga 21: -0.18 -1.91 2.91; O 84: 1.73 -2.00 -2.30; O 160: -1.19 -0.41 3.28; Zn 51: 2.18 0.06 3.08; O 143: 3.72 -0.16 -0.64; O 140: -1.25 -3.09 1.85; O 72: -3.28 1.76 1.35; In 5: 3.38 1.89 -0.99", "about_this_form": ["The perfect film here is a lower form of the cell, to which the search for this defect led."], "nuclei": [{"nucleus": "¹⁷O of atom 85", "is": "the most changed O within 4 Å", "neighbours_(and_how_many_O_each_metal_has)": "Zn at 1.87 Å (3 O), Zn at 1.96 Å (4 O), Zn at 1.97 Å (5 O), In at 2.26 Å (5 O)", "from_the_defect_Å": 2.96, "in_the_perfect_film": "Zn at 1.85 Å (3 O), Zn at 2.02 Å (4 O), Zn at 2.02 Å (4 O), In at 2.14 Å (5 O)", "moved_from_there_Å": 0.31, "in_the_perfect_film_in_r²SCAN": {"C_Q_MHz": 2.01, "η": 0.55}, "C_Q_MHz": {"r²SCAN": 2.41, "LAK": 2.35, "HSE06": 2.38}, "η": {"r²SCAN": 0.58, "LAK": 0.56, "HSE06": 0.61}}, {"nucleus": "⁶⁷Zn of atom 52", "is": "the most changed metal within 4 Å", "neighbours": "O at 1.86, 1.86 and 1.87 Å; nearest metal Zn at 2.93 Å", "from_the_defect_Å": 2.38, "in_the_perfect_film": "O at 1.88, 1.92, 1.97 and 2.02 Å; nearest metal Zn at 2.64 Å", "moved_from_there_Å": 0.55, "in_the_perfect_film_in_r²SCAN": {"C_Q_MHz": -18.7, "η": 0.7}, "C_Q_MHz": {"r²SCAN": 61.5, "LAK": 62.3, "HSE06": 61.9}, "η": {"r²SCAN": 0.05, "LAK": 0.05, "HSE06": 0.07}}], "other_atoms_within_4_Å": {"columns": "the atom (and its neighbours), its distance from the defect in Å, C_Q in MHz in the perfect film in r²SCAN, the same here in r²SCAN, LAK and HSE06, and η here in r²SCAN", "rows": ["Zn 58 (4 O) 2.55 22.1 45.1 45.8 45.3 0.27", "O 120 (GaZn2) 2.92 3.59 5.26 4.81 5.46 0.38", "O 153 (InGaZn) 2.96 4.04 -3.92 -3.67 -4.06 0.87", "O 101 (GaZn2) 2.97 4.52 4.56 4.16 4.76 0.28", "Ga 35 (4 O) 3.04 -12.3 17.8 18.0 18.6 0.94", "Zn 67 (4 O) 3.14 34.4 20.7 21.1 21.1 0.73", "Ga 18 (4 O) 3.28 -8.3 7.6 7.6 8.0 0.87", "O 106 (InGaZn) 3.37 5.16 4.69 4.44 4.89 0.79", "O 90 (Ga2Zn) 3.41 4.95 5.15 4.80 5.32 0.43", "O 86 (InGaZn) 3.44 5.49 5.98 5.48 6.24 0.16", "O 110 (InGaZn2) 3.47 -2.47 -2.45 -2.36 -2.53 0.81", "Ga 21 (4 O) 3.49 -17.6 19.2 19.1 19.9 0.53", "O 84 (InGa2) 3.51 6.01 5.51 5.06 5.75 0.17", "O 160 (Ga2Zn) 3.51 4.35 4.31 4.10 4.37 0.49", "Zn 51 (4 O) 3.77 -32.5 -23.9 -24.1 -25.0 0.80", "O 143 (In3, was In2Zn) 3.77 5.28 4.44 4.02 4.70 0.55", "O 140 (Ga2Zn2, was GaZn2) 3.82 -3.27 2.13 2.07 2.21 0.73", "O 72 (In2Zn2) 3.96 3.45 -3.14 -2.86 -3.40 0.50", "In 5 (5 O, was 6 O) 4.00 -139 174 171 184 0.52"]}, "run_times": ["r²SCAN ground state, with core levels and field gradients, in VASP, 2 runs (161 to 162 atoms): 584 to 864 s each on 16 vCPUs (AMD EPYC).", "LAK ground state, with core levels and field gradients, in VASP (161 atoms): 1,030 s on 16 vCPUs (Intel Xeon).", "HSE06 ground state, with core levels and field gradients, in VASP (161 atoms): 3,486 s on 16 vCPUs (AMD EPYC)."]}